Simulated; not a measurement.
{"formula": "CaPd2GeSi", "space_group": "P4/nmm", "property": "optical response and colour of a metal", "method": {"name": "r²SCAN", "program": "our DFT code", "known_error": "In our tests on 21 metals, its reflectance near 633 nm missed the measured one by 4 percentage points in the median, but by 19 to 28 in copper, TiN and AuAl₂, and in an earlier test by 38 in VN."}, "notes": ["The spectrum is that of independent particles, without local fields or spin–orbit coupling. The free electrons' damping isn't calculated, but taken as 0.1 eV. The transitions between bands are smeared by 0.1 eV, and their lifetimes, which would smooth peaks and dips, are left out.", "A reflectance is a flat surface's at normal incidence, and the colour is that of its mirror reflection in daylight. They and ε are means over polarisations. The film is free-standing and has that mean ε, and the sunlight is AM1.5G. The sphere is far smaller than the wavelength, and a value for a range is a mean over photon energy.", "The lowest plasmon is taken as the first energy at which ε₁ rises through zero with an ε₂ under 2, or under 5 if that zero is sharp. The strongest peak of energy loss can lie far higher. Over 8 eV ε₁ often grazes zero, so the plasmon can be many eV wide, and another zero could have counted. Its energy hasn't been tested against measurement."], "values": {"unscreened_plasma_energy_of_free_electrons_eV": 5.4, "least_unscreened_plasma_energy_over_polarisations_eV": 3.71, "polarisation_of_plasmon_and_onset": "across c", "lowest_plasmon_eV": 13.73, "interband_onset_eV": null, "reflectance_percent": {"450 nm": 54, "550 nm": 68, "633 nm": 73, "650 nm": 75}, "permittivity_at_633_nm": {"ε1": -12, "ε2": 10}, "interband_ε2": {"0.5 eV": 40, "0.75 eV": 65, "1 eV": 44, "1.25 eV": 30, "1.5 eV": 19, "2 eV": 9.5, "3 eV": 3.7, "5 eV": 6.9}, "plasmonic_quality_−ε1/ε2_at_633_nm": 1.2, "colour_CIELAB": {"L*": 86, "a*": -2, "b*": 12, "C*": 13}, "sunlight_absorbed_by_an_opaque_piece_percent": 29, "daylight_through_a_10_nm_film_percent": 41, "width_of_hyperbolic_range_eV": 0.0, "absorption_of_a_small_sphere_in_water_um2_per_um3": {"400 to 700 nm": 38, "700 to 1350 nm": 3.3}, "mean_interband_ε2_from_800_to_2500_nm": 40}, "structure": {"origin_choice": 2, "cell": {"a": 4.214, "c": 10.194}, "sites": [["Ca", "2c", 0.25, 0.25, 0.2499], ["Pd", "2a", 0.75, 0.25, 0], ["Pd", "2c", 0.25, 0.25, 0.6434], ["Ge", "2b", 0.75, 0.25, 0.5], ["Si", "2c", 0.25, 0.25, 0.8777]], "relaxed_in": "r²SCAN", "starting_structure": "a calculated one from the Open Quantum Materials Database"}, "ground_state": {"method": "r²SCAN", "program": "our DFT code", "energy_above_hull_meV_per_atom": 35, "magnetic_order": "none"}, "repeats": [{"of": "a metal's optical spectrum", "report": ["Where the record gives no value, any figure that this repeat has for it isn't a value either.", "Optical spectrum by independent particles, in VASP with r²SCAN, on the structure that r²SCAN relaxed in our DFT code, without local fields or spin–orbit coupling. It takes from our DFT code what the highest bands add to ε₁. The free electrons' damping isn't calculated, but taken as 0.1 eV. VASP smears the transitions by 0.19 eV, against 0.1 in our DFT code, so more of the lowest ones' absorption can show at 0.5 eV. VASP's usual k-meshes left some of the spectrum's values unsettled, so they are all from a denser run.", "The free electrons' plasma energy is 5.39 eV (6.0 across c and 3.8 along c). The plasmon is given for light polarised across c, where the crystal conducts best. That polarisation's ε₁ first rises through zero at 3.21 eV, but with an ε₂ of 4.5 that is too damped to count as a plasmon. With such a loss a zero counts only if its width is under a fifth of its energy, and this one's width is 1.94 eV. The lowest zero that is sharp, or has little loss, is the plasmon at 13.74 eV.", "The transitions between bands give a mean ε₂ of 51 at 0.5 eV, 44 at 1 eV, 9.5 at 2 eV, 4.0 at 3 eV and 6.8 at 5 eV. Up to 8 eV, it has a peak of 6.9 at 5.5 eV. For light polarised across c, their ε₂ is already over 1 at 0.3 eV, the lowest energy that is looked at, so no onset is given. A clear window, in which it stays under 1 just above the plasmon, is looked for only where the plasmon lies under 5 eV.", "At 633 nm (1.96 eV) the mean ε is −13 + 10i, so that −ε₁/ε₂ is 1.2, and a flat surface reflects 74%, as a mean over polarisations. By axis it reflects 75% across c and 72% along c, a contrast of 3 points.", "It reflects 54% at 450 nm, 68% at 550 nm and 75% at 650 nm. In daylight that is a lightness L* of 86, with a* = −1 (red is positive and green negative) and b* = 13 (yellow is positive and blue negative), for a chroma of 13.", "An opaque piece absorbs 29% of sunlight (AM1.5G), and a free film 10 nm thick, with its ε averaged over directions, would pass 41% of daylight.", "A sphere of it in water, far smaller than the wavelength, has a cross-section for absorption, in μm² for each μm³, of 37 from 400 to 700 nm and 3.3 from 700 to 1350 nm, as means over photon energy. Between 0.5 and 5 eV its most prominent peak is at 2.89 eV, where it is 69 and ε is −3.5 + 4.1i for the polarisation that absorbs most. The sphere's plasmon needs ε₁ near −3.5 and a small ε₂.", "From 800 to 2500 nm the transitions between bands give a mean ε₂ of 40. Within that range their ε₂ is 51 at 0.5 eV, 57 at 0.75 eV, 44 at 1 eV, 30 at 1.25 eV and 20 at 1.5 eV.", "From 7.57 eV to 7.93 eV, ε₁ is negative for one polarisation and positive for another, and that is the widest of several such stretches. But to count as hyperbolic it has to be larger in size than ε₂ in both, and no such range is 0.05 eV wide. Within that stretch it comes nearest at 7.78 eV, where ε is −0.46 + 4.4i across c and 0.17 + 4.0i along c.", "These values are from the mean of the spectra on several k-meshes, whose plasma energies are 5.3, 5.4 and 5.4 eV."]}], "notes_on_the_results": {"notes": ["The free electrons' plasma energy is 5.40 eV (6.1 across c and 3.7 along c). The plasmon is given for light polarised across c, where the crystal conducts best. That polarisation's ε₁ first rises through zero at 3.17 eV, but with an ε₂ of 4.2 that is too damped to count as a plasmon. With such a loss a zero counts only if its width is under a fifth of its energy, and this one's width is 1.33 eV. The lowest zero that is sharp, or has little loss, is the plasmon at 13.73 eV.", "Up to 8 eV, the mean ε₂ of the transitions between bands has local peaks of 65 at 0.8 eV and 7.2 at 5.6 eV. For light polarised across c, the ε₂ of the transitions between bands is already over 1 at 0.3 eV, the lowest energy that is looked at, so no onset is given. A clear window, in which it stays under 1 just above the plasmon, is looked for only where the plasmon lies under 5 eV.", "At 633 nm, depending on the polarisation, it reflects 75% across c and 70% along c, a contrast of 5 points.", "Between 0.5 and 5 eV, a small sphere of it in water absorbs with its most prominent peak at 2.91 eV, where its cross-section for each volume is 72 μm² per μm³ and ε is −3.2 + 4.0i for the polarisation that absorbs most. The sphere's plasmon needs ε₁ near −3.5 and a small ε₂.", "From 7.57 eV to 7.95 eV, ε₁ is negative for one polarisation and positive for another, and that is the widest of several such stretches. But to count as hyperbolic it has to be larger in size than ε₂ in both, and no such range is 0.05 eV wide. Within that stretch it comes nearest at 7.80 eV, where ε is −0.44 + 4.3i across c and 0.32 + 4.1i along c.", "The remaining notes are on the crystal's structure and ground state.", "The crystal lies 35 meV per atom above another structure of this formula, one built by analogy with a form of CePd₂GeSi, in space group I4mm."]}, "run_times": {"this_property": ["Our DFT code, r²SCAN single point with independent-particle optics (10 atoms, 300 k-points, 75-point k-mesh for the optics, 152 bands, k·p interpolation between the k-points): 59 s on 4 vCPUs (AMD EPYC)."]}}